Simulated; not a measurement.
{"formula": "Tl2S", "space_group": "R3", "property": "spin–orbit splittings at the band edges", "method": {"name": "r²SCAN with spin–orbit coupling", "program": "dft", "known_error": "In our tests on 11 semiconductors with no atom heavier than tellurium, r²SCAN's split-off energies were typically 5% under the measured ones (in Carrier and Wei, arXiv:cond-mat/0403409), while its gaps are usually too narrow, and its spin splittings have had only one test against measurement (Sakano et al., arXiv:1205.3005)."}, "notes": ["The bands, and so the gap, were made self-consistent with spin–orbit coupling, with no atom moved.", "Coordinates of k are in the reciprocal axes of the conventional cell.", "The remaining notes are on the crystal's structure and ground state.", "Without spin–orbit coupling, a narrow gap in r²SCAN+rVV10 of a compound of Sb, Te, Hg or Tl can be too wide as well as too narrow.", "With spin–orbit coupling a gap in r²SCAN+rVV10 is usually too narrow, so it needn't be nearer the real one than the gap without."], "caution": "The crystal's structure or ground state is in some doubt; see the notes after the results.", "values": {"r²SCAN_gap_without_the_coupling_eV": 1.19, "r²SCAN_gap_with_the_coupling_eV": 1.05, "valence_top_at": "Γ", "conduction_bottom_at": "near k = (0.38, 0.15, 0.54)", "valence_spin_splitting_meV": 0, "valence_spin_splitting_coefficient_α_eV_Å": "under 0.05", "conduction_spin_splitting_meV": 30}, "measured": ["Measured: band gap 1.12 eV (anti-CdI2-type superstructure, optical absorption)."], "structure": {"cell": {"a": 12.185, "c": 18.175}, "sites": [["Tl", "9b", 0.0758, 0.8754, 0], ["Tl", "9b", 0.0918, 0.5611, 0.9788], ["Tl", "9b", 0.0926, 0.5666, 0.3093], ["Tl", "9b", 0.197, 0.4231, 0.8488], ["Tl", "9b", 0.202, 0.0775, 0.8268], ["Tl", "9b", 0.2041, 0.0809, 0.4933], ["S", "3a", 0, 0, 0.1147], ["S", "3a", 0, 0, 0.3818], ["S", "3a", 0, 0, 0.7142], ["S", "9b", 0.0021, 0.6601, 0.1021], ["S", "9b", 0.0074, 0.3413, 0.7239]], "relaxed_in": "r²SCAN+rVV10", "starting_structure": "a measured one from the Crystallography Open Database"}, "ground_state": {"method": "r²SCAN+rVV10", "program": "dft", "energy_above_hull_meV_per_atom": 0, "magnetic_order": "none"}, "notes_on_the_results": {"notes": ["Without the coupling, neither edge is a threefold level that lies clear of the other bands, so no split-off energy is given.", "Spins at the valence edge: the band's two branches lie within 1 meV of each other. Near Γ they have no splitting that is linear in k, or one with a coefficient under 0.05 eV Å. The fit gives about 0.043, which is too small to be resolved here.", "Spins at the conduction edge: the band's two branches lie 30 meV apart. The edge lies 0.083 Å⁻¹ from the zone-boundary point k = (0.5, 0, 0.5), where time reversal makes them meet, and 31 meV lower than the band there. That is more than the splitting, so the edge has been moved by something else, and no linear coefficient describes it. Close to that point the band's branches part by 2αk, with α of 0.27 eV Å along [1 3 −1], 0.13 along [3 −1 −2], and next to nothing at right angles to both, which doesn't count as the edge's.", "The remaining notes are on the crystal's structure and ground state.", "The ground state's band edges weren't searched for again with spin–orbit coupling, so its gap with that may be too wide."]}, "run_times": {"this_property": ["r²SCAN single point (27 atoms, 3×3×3 k-mesh): 56 s on 4 vCPUs (AMD EPYC).", "r²SCAN single point (27 atoms, 50 k-points): 26 s on 16 vCPUs (AMD EPYC).", "r²SCAN single point with band energies, 4 runs (27 atoms, 3×3×3 k-mesh): from 16 s (bands at 19 k-points) to 41 s (bands at 50 k-points) on 16 vCPUs, summing to 1.8 min.", "r²SCAN+SOC single point with band energies (27 atoms, 3×3×3 k-mesh, with a search for the band edges over many further k-points): 88 s on 16 vCPUs (AMD EPYC).", "Together these used 63 vCPU-minutes."]}}